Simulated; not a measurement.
{"formula": "Sc8CN3", "space_group": "R-3m", "property": "surface energy and work function", "of": {"face": "(0 1 -1 5)", "terminations": ["2 Sc, with 2 N at 0.60 Å beneath it as cut", "2 Sc, with CN at 0.59 Å beneath it as cut"]}, "method": {"name": "r²SCAN on a slab", "program": "dft", "known_error": "In our r²SCAN tests, work functions were 0.2 eV too low on average and up to 0.7 (37 faces of 16 crystals), and five elements' mean surface energies within 21% of measurement; compounds' are untested."}, "notes": ["The surface stress is rough: in our test on one face of a metal, it went from 0.8 to 1.9 N/m with the mesh and the thickness.", "The cut breaks 40.0 Sc–Sc (3.07 to 3.48 Å), 4.3 Sc–N (2.23 Å) and 1.4 Sc–C (2.25 Å) bonds per nm², for the two new faces together.", "The slab's two sides differ, so its energy and stress are their means, and any pair of numbers is in the order of the terminations.", "The slab is bare and stoichiometric. A learned potential (PET-OMat) chose its cut and starting positions, from which r²SCAN relaxed it, with its middle held. A reconstruction may have been missed, and no other thickness was tried."], "structure": {"cell": {"a": 6.489, "c": 16.127}, "sites": [["Sc", "6c", 0, 0, 0.2579], ["Sc", "18h", 0.1657, 0.8343, 0.5906], ["C", "3a", 0, 0, 0], ["N", "9e", 0.5, 0, 0]], "relaxed_in": "r²SCAN", "starting_structure": "a calculated one from the Alexandria database", "slab": {"atoms": 48, "thickness_A": 11.2, "surface_cell": {"a": 6.49, "b": 11.28, "gamma": 73.3}}}, "values": {"mean_surface_energy_J_per_m2": 1.52, "work_function_eV": [3.3, 3.28], "mean_tensile_surface_stress_averaged_over_directions_N_per_m": 1.4, "outer_atoms_move_out_from_slab_middle_A": [{"Sc": -0.12}, {"Sc": -0.11}]}, "ground_state": {"method": "r²SCAN", "program": "dft", "energy_above_hull_meV_per_atom": 25, "magnetic_order": "none"}, "run_times": {"this_property": ["The learned potential PET-OMat, first guess at the structure, which DFT may not use (12 atoms): 9 s on 4 vCPUs (Intel Xeon).", "The learned potential PET-OMat, screening and relaxations of candidate slabs, 3 runs (at most 112 atoms): from 34 s (1 face) to 3.4 min (12 faces) on 16 vCPUs, summing to 5.3 min.", "r²SCAN relaxation in a fixed cell (24 atoms, 36 k-points, cell with vacuum, 7 steps): 36 s on 4 vCPUs (Intel Xeon 6975P-C).", "r²SCAN relaxation in a fixed cell, 2 runs (36 k-points, cell with vacuum): 66 s (36 atoms, 5 steps) and 1.9 min (48 atoms, 6 steps) on 16 vCPUs (AMD EPYC).", "r²SCAN single point, 4 runs: from 23 s (24 atoms, 81 k-points, cell with vacuum) to 2.5 min (12 atoms, 1,215 k-points) on 4 vCPUs (Intel Xeon 6975P-C), summing to 6.2 min.", "r²SCAN single point, 2 runs (cell with vacuum): 53 s (36 atoms, 81 k-points) and 74 s (48 atoms, 45 k-points) on 16 vCPUs (AMD EPYC).", "Together these used 3.2 vCPU-hours.", "These runs were for 3 cuts of its faces together."]}}